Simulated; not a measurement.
{"formula": "Sb6O7(SO4)2", "space_group": "Ccc2", "property": "electric field gradients and quadrupole couplings", "method": {"name": "r²SCAN", "program": "dft", "known_error": "In our tests on 74 crystals, 83 quadrupole couplings of various elements lay typically 10% from the measured ones, and within 25% four times in five, though small ones can be far off."}, "notes": ["The gradients are for atoms at rest. Vzz is the tensor's principal value of largest size. A coupling is the size of eQVzz/h, for the isotope's tabulated quadrupole moment Q (Stone, IAEA, INDC(NDS)-0833, 2021). A site's number counts its element's sites in the structure's order.", "Spin–orbit coupling is left out, which can move the gradients at and beside Sb. In our tests it moved some heavy elements' by next to nothing, and Bi's in Bi₂Se₃ by over half.", "The remaining notes are on the crystal's structure and ground state.", "The gap in r²SCAN is typically 20 to 30% too narrow, by our tests."], "caution": "Some of these results are doubtful; see the notes after them.", "values": {"sites": {"Sb1": {"Vzz_1e21_V_per_m2": -35.5, "asymmetry": 0.47, "Vzz_axis": "at 43° to its shortest bond (to O)", "isotope": "121Sb", "quadrupole_coupling_size_MHz": 467, "highest_NQR_line_MHz": 135}, "Sb2": {"Vzz_1e21_V_per_m2": -31.9, "asymmetry": 0.2, "Vzz_axis": "at 43° to its shortest bond (to O)", "isotope": "121Sb", "quadrupole_coupling_size_MHz": 418, "highest_NQR_line_MHz": 125}, "Sb3": {"Vzz_1e21_V_per_m2": -34.1, "asymmetry": 0.2, "Vzz_axis": "at 44° to its shortest bond (to O)", "isotope": "121Sb", "quadrupole_coupling_size_MHz": 448, "highest_NQR_line_MHz": 133}, "O1": {"Vzz_1e21_V_per_m2": 9.7, "asymmetry": 0.48, "isotope": "17O", "quadrupole_coupling_size_MHz": 6.0, "highest_NQR_line_MHz": 1.73}, "O2": {"Vzz_1e21_V_per_m2": 8.25, "asymmetry": 0.92, "isotope": "17O", "quadrupole_coupling_size_MHz": 5.11, "highest_NQR_line_MHz": 1.37}, "O3": {"Vzz_1e21_V_per_m2": 14.5, "asymmetry": 0.19, "isotope": "17O", "quadrupole_coupling_size_MHz": 8.97, "highest_NQR_line_MHz": 2.67}, "O4": {"Vzz_1e21_V_per_m2": 12.7, "asymmetry": 0.08, "isotope": "17O", "quadrupole_coupling_size_MHz": 7.89, "highest_NQR_line_MHz": 2.36}, "O5": {"Vzz_1e21_V_per_m2": -7.88, "asymmetry": 0.23, "isotope": "17O", "quadrupole_coupling_size_MHz": 4.88, "highest_NQR_line_MHz": 1.45}, "O6": {"Vzz_1e21_V_per_m2": 12.8, "asymmetry": 0.04, "isotope": "17O", "quadrupole_coupling_size_MHz": 7.95, "highest_NQR_line_MHz": 2.38}, "O7": {"Vzz_1e21_V_per_m2": 13.5, "asymmetry": 0.36, "isotope": "17O", "quadrupole_coupling_size_MHz": 8.33, "highest_NQR_line_MHz": 2.44}, "O8": {"Vzz_1e21_V_per_m2": -7.86, "asymmetry": 0.53, "isotope": "17O", "quadrupole_coupling_size_MHz": 4.86, "highest_NQR_line_MHz": 1.39}, "S": {"Vzz_1e21_V_per_m2": -2.72, "asymmetry": 0.91, "isotope": "33S", "quadrupole_coupling_size_MHz": 4.57, "highest_NQR_line_MHz": 2.58}}}, "structure": {"cell": {"a": 12.192, "b": 18.908, "c": 5.911}, "sites": [["Sb", "8d", 0.0905, 0.2084, 0], ["Sb", "8d", 0.1081, 0.0663, 0.366], ["Sb", "8d", 0.1901, 0.4343, 0.9782], ["O", "4a", 0, 0, 0.225], ["O", "8d", 0.0075, 0.1656, 0.2669], ["O", "8d", 0.0566, 0.2863, 0.5877], ["O", "8d", 0.077, 0.414, 0.5368], ["O", "8d", 0.1531, 0.1025, 0.046], ["O", "8d", 0.1906, 0.332, 0.3209], ["O", "8d", 0.2175, 0.3463, 0.7245], ["O", "8d", 0.24, 0.0012, 0.2562], ["S", "8d", 0.1328, 0.3458, 0.5343]], "relaxed_in": "r²SCAN", "starting_structure": "a measured one from the Crystallography Open Database"}, "ground_state": {"method": "r²SCAN", "program": "dft", "energy_above_hull_meV_per_atom": 0, "magnetic_order": "none"}, "notes_on_the_results": {"notes": ["By Löwdin's projections, Sb1's p orbital along the axis of Vzz holds 0.76 electrons, and the two across it 0.48 each on average; Sb2's p orbital along the axis of Vzz holds 0.76 electrons, and the two across it 0.51 each on average; Sb3's p orbital along the axis of Vzz holds 0.75 electrons, and the two across it 0.48 each on average. These counts move charge from anions to cations, so they compare only between sites with like neighbours, and to about 0.03 electron. In our tests such counts followed large changes of a gradient, but not always those of about 10%.", "Where the asymmetry is near 1, Vzz's sign and axis say little."]}, "run_times": {"this_property": ["r²SCAN single point with electric field gradients (46 atoms, 72 k-points): 44 s on 16 vCPUs (AMD EPYC).", "r²SCAN single point (46 atoms, 72 k-points): 62 s on 16 vCPUs (AMD EPYC).", "Together these used 28 vCPU-minutes."]}}